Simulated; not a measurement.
{"formula": "Sn2SbTe", "space_group": "I4_1/amd", "property": "plasma frequency and Fermi velocity", "method": {"name": "r²SCAN+rVV10", "program": "The DFT code and BoltzTraP2 26.3.1", "known_error": "In our tests on 28 metals, its plasma frequencies missed the measured ones by 13% in the median and were mostly too high, most of all in the magnets Fe and FeSn, at 1.7 and 2.6 times the measured."}, "notes": ["BoltzTraP2 interpolated the bands from 3848 irreducible k-points. The sums over the Fermi surface are at 300 K, without spin–orbit coupling. The plasma frequency is Drude's, unscreened. All electrons are taken to have one mean free path λ, which isn't calculated. Correlations that make electrons heavier are left out."], "structure": {"origin_choice": 2, "cell": {"a": 6.163, "c": 12.541}, "sites": [["Sn", "8e", 0, 0.25, 0.1175], ["Sb", "4a", 0, 0.75, 0.125], ["Te", "4b", 0, 0.25, 0.375]], "relaxed_in": "r²SCAN+rVV10", "starting_structure": "a calculated one from the Alexandria database"}, "values": {"plasma_frequency_eV": 5.76, "rms_fermi_velocity_1e5_m_per_s": 10.2, "resistivity_times_mean_free_path_1e-16_ohm_m2": 16.1, "lowest_plasma_frequency_eV": 4.66, "highest_plasma_frequency_eV": 6.24, "resistivity_times_mean_free_path_along_best_axis_1e-16_ohm_m2": 14.1, "resistivity_times_mean_free_path_along_worst_axis_1e-16_ohm_m2": 22.7}, "ground_state": {"method": "r²SCAN+rVV10", "program": "dft", "energy_above_hull_meV_per_atom": 24, "magnetic_order": "none"}, "notes_on_the_results": {"notes": ["The plasma frequency is 6.24 eV in the ab plane and 4.66 along c, with a root mean square of 5.76. On their own k-mesh, these sums have 0.36 states per eV and atom at the Fermi level.", "The resistivity times λ is 14.1 × 10⁻¹⁶ Ω m² in the ab plane and 22.7 along c, with a harmonic mean of 16.1."]}, "run_times": {"this_property": ["r²SCAN+rVV10 single point with band energies (8 atoms, 200 k-points, bands at 46 k-points): 19 s on 4 vCPUs (AMD EPYC).", "r²SCAN+rVV10 single point with band energies, 9 runs (8 atoms, 200 k-points): from 9 s (bands at 89 k-points) to 50 s (bands at 1,924 k-points) on 16 vCPUs (AMD EPYC), summing to 4.0 min.", "BoltzTraP2, band interpolation and Boltzmann transport, 4 runs (8 atoms, 4 bands): from 8 s (46 irreducible k-points) to 21 s (1,352 irreducible k-points) on 4 vCPUs (AMD EPYC), summing to 47 s.", "BoltzTraP2, band interpolation and Boltzmann transport (8 atoms, 4 bands, 3,848 irreducible k-points): 74 s on 32 vCPUs (AMD EPYC).", "Together these used 1.8 vCPU-hours."]}}